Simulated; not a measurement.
{"formula": "TaMnCoAl", "space_group": "F-43m", "property": "dielectric response", "method": {"name": "r²SCAN perturbation theory, at 0 K", "program": "dft", "known_error": "In our tests against measurements, in r²SCAN, electronic permittivities over 5, in transition metals' compounds, were typically 16% too high (12 crystals), and static ones over 40 were from 6 to 130% too high, the largest worst (8, mostly measured at room temperature)."}, "notes": ["In our tests on crystals that have gaps under 1.5 eV and no Pb or Bi, the electronic permittivity was up to 40% off.", "The indices and the reflectance, at normal incidence, hold well below the gap and above the vibrations, and the polarisability is by Clausius and Mossotti's relation.", "The listed frequencies are harmonic, at Γ and transverse, with each degenerate set given once. Stability away from Γ wasn't calculated.", "The static permittivity is for a cell that keeps its shape, so it leaves out any part from a piezoelectric strain.", "The values leave out spin–orbit coupling.", "The remaining notes are on the crystal's structure and ground state.", "r²SCAN puts the magnetic metals Cr, Fe and Co too low in energy beside many of their compounds, so one that has been made can seem unstable, most of all where that element is among its competing phases.", "In an intermetallic compound, boride, carbide or silicide of a transition metal, the gap in r²SCAN can be too wide as well as too narrow."], "caution": "Some of these results are doubtful; see the notes after them.", "structure": {"cell": {"a": 5.898}, "sites": [["Ta", "4a", 0, 0, 0], ["Mn", "4c", 0.25, 0.25, 0.25], ["Co", "4d", 0.75, 0.75, 0.75], ["Al", "4b", 0.5, 0.5, 0.5]], "relaxed_in": "r²SCAN", "starting_structure": "a calculated one from the Open Quantum Materials Database"}, "values": {"static_permittivity": 54.1, "electronic_permittivity": 31.5, "ionic_permittivity": 22.6, "refractive_index": 5.61, "principal_refractive_indices": [5.611, 5.611, 5.611], "birefringence": 0.0, "reflectance_below_the_gap": 0.486, "electronic_polarisability_Å3_per_formula_unit": 11.1, "static_permittivity_tensor": [[54.1, 0, 0], [0, 54.1, 0], [0, 0, 54.1]], "electronic_permittivity_tensor": [[31.5, 0, 0], [0, 31.5, 0], [0, 0, 31.5]], "born_charges_e": [{"site": "Ta", "mean": 7.01}, {"site": "Mn", "mean": -5.46}, {"site": "Co", "mean": -4.58}, {"site": "Al", "mean": 3.03}], "infrared_active_frequencies_cm-1": [214, 296, 343], "permittivity_that_each_adds": [16.9, 0.01, 5.73], "other_optical_frequencies_cm-1": [], "highest_polar_longitudinal_frequency_cm-1": 382}, "ground_state": {"method": "r²SCAN", "program": "dft", "energy_above_hull_meV_per_atom": 59, "magnetic_order": "none"}, "notes_on_the_results": {"notes": ["The k-mesh may be coarse for the vibrations. It wasn't refined further, since a small error in their forces would change the static permittivity by under 4%.", "The least direct gap is only 0.55 eV in r²SCAN, whose gaps are usually too narrow, so the electronic permittivity and the figures that grow with it may be too large. In our tests r²SCAN's ε∞ was 7% above measurement in GaAs, but 29% in Cu₂O, whose band edge has d states.", "Of the 22.6 that the ions add to the mean permittivity, 16.9 comes from the vibration at 214 cm⁻¹ (kinetic energy 42% Ta, 36% Co and 18% Mn) and 5.73 from that at 343 cm⁻¹ (82% Al and 16% Mn). The polar vibrations' mean frequency, weighted by what each adds and taken over inverse squares, is 233 cm⁻¹.", "The lowest optical vibration's kinetic energy is 42% Ta, 36% Co and 18% Mn, and the highest one's 82% Al and 16% Mn."]}, "run_times": {"this_property": ["r²SCAN DFPT Γ-point phonons, permittivity and Born charges with their ground state (4 atoms, 9×9×9 k-mesh, further k-points of its own for the field's response): 42 s on 4 vCPUs (Intel Xeon)."]}}